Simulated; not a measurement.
{"formula": "La2Pt9Zn", "space_group": "Cmmm", "property": "optical response and colour of a metal", "method": {"name": "r²SCAN", "program": "dft", "known_error": "In our tests on 21 metals, its reflectance near 633 nm missed the measured one by 4 percentage points in the median, but by 19 to 28 in copper, TiN and AuAl₂, and in an earlier test by 38 in VN."}, "notes": ["The spectrum is that of independent particles, without local fields or spin–orbit coupling. The free electrons' damping isn't calculated, but taken as 0.1 eV. The transitions between bands are smeared by 0.1 eV, and their lifetimes, which would smooth peaks and dips, are left out.", "A reflectance is a flat surface's at normal incidence, and the colour is that of its mirror reflection in daylight. They and ε are means over polarisations. The film is free-standing and has that mean ε, and the sunlight is AM1.5G. The sphere is far smaller than the wavelength, and a value for a range is a mean over photon energy.", "r²SCAN misplaces the f levels of La, so the transitions from or to them are unreliable.", "The lowest plasmon is taken as the first energy at which ε₁ rises through zero with an ε₂ under 2, or under 5 if that zero is sharp."], "values": {"unscreened_plasma_energy_of_free_electrons_eV": 3.63, "least_unscreened_plasma_energy_over_polarisations_eV": 3.37, "polarisation_of_plasmon_and_onset": "along c", "lowest_plasmon_eV": null, "interband_onset_eV": null, "reflectance_percent": {"450 nm": 56, "550 nm": 61, "633 nm": 61, "650 nm": 61}, "permittivity_at_633_nm": {"ε1": -3.6, "ε2": 24}, "interband_ε2": {"0.5 eV": 82, "0.75 eV": 61, "1 eV": 42, "1.25 eV": 38, "1.5 eV": 30, "2 eV": 24, "3 eV": 15, "5 eV": 7.2}, "plasmonic_quality_−ε1/ε2_at_633_nm": 0.15, "colour_CIELAB": {"L*": 82, "a*": -1, "b*": 4, "C*": 4}, "sunlight_absorbed_by_an_opaque_piece_percent": 37, "daylight_through_a_10_nm_film_percent": 20, "width_of_hyperbolic_range_eV": 0.0, "absorption_of_a_small_sphere_in_water_um2_per_um3": {"400 to 700 nm": 14, "700 to 1350 nm": 4.2}, "mean_interband_ε2_from_800_to_2500_nm": 48}, "structure": {"cell": {"a": 5.464, "b": 9.195, "c": 8.85}, "sites": [["La", "4k", 0, 0, 0.2393], ["Pt", "2b", 0.5, 0, 0], ["Pt", "4e", 0.25, 0.25, 0], ["Pt", "4f", 0.25, 0.25, 0.5], ["Pt", "8n", 0, 0.3338, 0.2541], ["Zn", "2c", 0.5, 0, 0.5]], "relaxed_in": "r²SCAN", "starting_structure": "a guess, made by putting other elements into another crystal's structure, and relaxing or resizing it with learned potentials"}, "ground_state": {"method": "r²SCAN", "program": "dft", "energy_above_hull_meV_per_atom": 0, "magnetic_order": "none"}, "notes_on_the_results": {"notes": ["The free electrons' plasma energy is 3.63 eV (3.8 along a, 3.4 along b and 3.8 along c). The plasmon is given for light polarised along c, where the crystal conducts best. That polarisation's ε₁ first rises through zero at 6.49 eV, but with an ε₂ of 3.7 that is too damped to count as a plasmon. With such a loss a zero counts only if its width is under a fifth of its energy, and this one's width is 3.32 eV. That polarisation has no plasmon up to 24 eV.", "For light polarised along c, the ε₂ of the transitions between bands is already over 1 at 0.3 eV, the lowest energy that is looked at, so no onset is given.", "At 633 nm, by axis, ε is −0.65 + 25i along a, 7.3 + 25i along b and −17 + 22i along c. Depending on the polarisation, it reflects 58% along a, 54% along b and 73% along c, a contrast of 19 points.", "The absorption of a small sphere of it in water has no strong, clear peak between 0.5 and 5 eV, but rises to 71 μm² per μm³ by 5 eV. The sphere's plasmon needs ε₁ near −3.5 and a small ε₂.", "From 0.95 eV to 2.88 eV, ε₁ is negative for one polarisation and positive for another, and that is the widest of several such stretches. But to count as hyperbolic it has to be larger in size than ε₂ in both, and no such range is 0.05 eV wide. Within that stretch it comes nearest at 1.84 eV, where ε is 0.27 + 27i along a, 7.9 + 23i along b and −19 + 25i along c."]}, "run_times": {"this_property": ["r²SCAN single point with independent-particle optics (12 atoms, 288 k-points, 144-point k-mesh for the optics, 234 bands, k·p interpolation between the k-points): 8.2 min on 4 vCPUs (Intel Xeon)."]}}